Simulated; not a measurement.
{"formula": "Mg3Cu2", "space_group": "R-3", "property": "electric field gradients and quadrupole couplings", "method": {"name": "r²SCAN", "program": "dft", "known_error": "In our tests on 74 crystals, 83 quadrupole couplings of various elements lay typically 10% from the measured ones, and within 25% four times in five, though small ones can be far off."}, "notes": ["The gradients are for atoms at rest. Vzz is the tensor's principal value of largest size. A coupling is the size of eQVzz/h, for the isotope's tabulated quadrupole moment Q (Stone, IAEA, INDC(NDS)-0833, 2021). A site's number counts its element's sites in the structure's order."], "caution": "Some of these results are doubtful; see the notes after them.", "structure": {"cell": {"a": 7.824, "c": 14.786}, "sites": [["Mg", "3a", 0, 0, 0], ["Mg", "6c", 0, 0, 0.2112], ["Mg", "18f", -0.0011, 0.242, 0.5949], ["Cu", "18f", 0.0283, 0.6131, 0.5639]], "relaxed_in": "r²SCAN", "starting_structure": "a guess, made by putting other elements into a known structure and scaling its cell"}, "values": {"sites": {"Mg1": {"Vzz_1e21_V_per_m2": 0.21, "asymmetry": 0.0, "isotope": "25Mg", "quadrupole_coupling_size_MHz": 1.03, "highest_NQR_line_MHz": 0.309}, "Mg2": {"Vzz_1e21_V_per_m2": 1.21, "asymmetry": 0.0, "isotope": "25Mg", "quadrupole_coupling_size_MHz": 5.84, "highest_NQR_line_MHz": 1.75}, "Mg3": {"Vzz_1e21_V_per_m2": 0.7, "asymmetry": 0.73, "isotope": "25Mg", "quadrupole_coupling_size_MHz": 3.35, "highest_NQR_line_MHz": 0.926}, "Cu": {"Vzz_1e21_V_per_m2": -3.45, "asymmetry": 0.07, "Vzz_axis": "towards a neighbouring Cu", "isotope": "63Cu", "quadrupole_coupling_size_MHz": 18.4, "highest_NQR_line_MHz": 9.19}}}, "ground_state": {"method": "r²SCAN", "program": "dft", "energy_above_hull_meV_per_atom": 93, "magnetic_order": "none"}, "notes_on_the_results": {"notes": ["Among the atoms of Cu, Vzz lies along 3 different directions.", "By Löwdin's projections, Cu's d orbitals hold 9.87 electrons, and dxy + dx²−y² − (dxz + dyz)/2 − dz² is +0.01, with z along the axis of Vzz. These counts move charge from anions to cations, so they compare only between sites with like neighbours, and to about 0.03 electron. A positive imbalance makes Vzz more positive, but uneven p orbitals, which aren't counted, often outweigh it.", "At Mg1, Mg2 and Mg3, a coarser mesh of k-points may change the gradient by up to a quarter, or by 0.04 × 10²¹ V/m² where it is small.", "The remaining notes are on the crystal's structure and ground state.", "Another structure of this formula, one from Alexandria in space group P4/mbm, lies 39 meV per atom below the crystal."]}, "run_times": {"this_property": ["r²SCAN single point with electric field gradients, 2 runs (15 atoms): 15 s (400 k-points) and 17 s (704 k-points) on 16 vCPUs (Intel Xeon).", "r²SCAN single point (15 atoms, 400 k-points): 21 s on 16 vCPUs (Intel Xeon).", "Together these used 14 vCPU-minutes."]}}